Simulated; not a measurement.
{"formula": "NiSe2", "space_group": "Pnnm", "property": "effective masses", "method": {"name": "r²SCAN without spin–orbit coupling or phonons, as the bare bands' conductivity masses, averaged over each edge's carriers at 300 K", "program": "The DFT code and BoltzTraP2 26.3.1", "known_error": "We have no test on magnets, whose masses depend strongly on the functional."}, "notes": ["A carrier's mass is the harmonic mean over directions.", "The distance to the next band is the least at one k-point, among the states within 0.1 eV of the edge.", "The masses are averaged over magnetic domains.", "The moments are held in their order, which a real crystal may have lost at 300 K. Another order, even of nearly the same energy, can halve or double a heavy mass.", "The magnetic cell is 4 times as large as the crystal's primitive cell. That folds the bands, so the next band can be the same one, brought from another wavevector.", "The remaining notes are on the crystal's structure and ground state.", "r²SCAN's large moments can open a gap in a chalcogenide or pnictide of Fe, Co or Ni that is really a metal, as FeSe is, though a real gap may also be over twice as wide.", "r²SCAN can choose the wrong magnetic order, or give one to a crystal that really has none."], "caution": "Some of these results are doubtful; see the notes after them.", "values": {"electron_mass_mₑ": 1.1, "electron_masses_by_direction_mₑ": {"along b": 0.81, "along c": 1.2, "along a": 1.7}, "electron_density_of_states_mass_mₑ": 2.7, "effective_density_of_conduction_states_at_300_K_per_cm3": 1.1e+20, "distance_to_the_next_conduction_band_of_its_spin_eV": 0.0, "hole_mass_mₑ": 0.59, "hole_masses_by_direction_mₑ": {"along b": 0.4, "along a": 0.54, "along c": 1.4}, "hole_density_of_states_mass_mₑ": 1.4, "effective_density_of_valence_states_at_300_K_per_cm3": 4.2e+19, "distance_to_the_next_valence_band_of_its_spin_eV": 0.0}, "structure": {"cell": {"a": 4.946, "b": 6.053, "c": 3.74}, "sites": [["Ni", "2a", 0, 0, 0], ["Se", "4g", 0.1948, 0.3817, 0]], "relaxed_in": "r²SCAN", "starting_structure": "a calculated one from the Materials Project"}, "ground_state": {"method": "r²SCAN", "program": "dft", "energy_above_hull_meV_per_atom": 0, "magnetic_order": "antiferromagnetic"}, "notes_on_the_results": {"notes": ["The gap of these bands, 0.35 eV, is well under HSE06's, 1.57, but HSE06 can overstate the gaps of such compounds, so either may be the nearer.", "The real crystal may be a metal, without these band edges.", "The remaining notes are on the crystal's structure and ground state.", "A non-collinear magnetic order, of which none was calculated, is likely to be lower.", "In its magnetic order, a distortion strains the crystal by up to 0.4% and shifts atoms by up to 0.03 Å, which is averaged out in the structure that is given."]}, "run_times": {"this_property": ["r²SCAN single point with band energies, 7 runs (24 atoms, 128 k-points, spin-polarised): from 50 s (bands at 2 k-points) to 3.3 min (bands at 320 k-points) on 16 vCPUs (AMD EPYC), summing to 15 min.", "BoltzTraP2, band interpolation and Boltzmann transport (24 atoms, 18 bands, 775 irreducible k-points): 36 s on 4 vCPUs (AMD EPYC).", "Together these used 4.1 vCPU-hours."]}}